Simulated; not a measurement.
{"formula": "C6H6NO6P", "space_group": "P2_1", "property": "relaxed structure and formation energy", "method": {"name": "r²SCAN+rVV10", "program": "dft", "known_error": "On molecular and organic crystals with hydrogen in our tests, none with a Hubbard U, it put 14 formation energies 0.1 eV per atom below their measured enthalpies, and made volumes 5% too small, on average. Its competing phases and elements may have used any of our builds. Put on one zero, their energies agreed within 0.13 meV per atom in nine of ten, but about one magnetic run in fifty ended in another state."}, "notes": ["The hull is built from a list of measured and predicted phases of these elements, in the same method. Most of those were relaxed by a learned potential and then loosely by DFT, which in a few left the potential's cell as it was.", "The formation energy leaves out zero-point energy, which matters with so much hydrogen.", "The cohesive energy is relative to free atoms, and not to free molecules.", "An organic compound can lie far above the hull and still keep, since its bonds change only over high barriers.", "The groups are judged by their atoms' distances, and leave out bonds to metals.", "A label such as C1 counts that element's sites, in the structure's order.", "The formation energy is relative to graphite, H₂ molecules, black P (measured enthalpies usually start from red P or else from white P, which lies higher), O₂ molecules and N₂ molecules.", "Our list of phases has no other structure of this formula, so none was compared.", "In a crystal of molecules, the gap in r²SCAN+rVV10 was typically 35 to 45% narrower than by G₀W₀ in our tests."], "values": {"formation_energy_eV_per_atom": -0.64, "energy_above_hull_meV_per_atom": 345, "cohesive_energy_eV_per_atom": 4.93, "band_gap_eV": 2.9, "gap_is_direct": true, "least_direct_gap_eV": 2.9, "density_g_per_cm3": 1.87, "volume_Å3_per_atom": 9.71, "magnetic_order": "none", "covalent_groups_of_non_metals_per_formula_unit": {"C6H6NO6P": 1}, "dimensions_of_bonding": 0, "is_polar": true, "nearest_neighbours_Å": {"H–O": 1.01, "C–H": 1.08, "O–N": 1.23, "C–C": 1.38, "C–O": 1.39, "P–O": 1.5}, "neighbours": {"C1, C2, C5 and C6": "1 H at 1.08 Å and 2 C at 1.38 to 1.39 Å (C–C–C 119°)", "C3": "2 C at 1.39 Å and 1 O at 1.39 Å", "C4": "2 C at 1.39 Å and 1 N at 1.46 Å", "H1, H2, H5 and H6": "1 C at 1.08 Å", "H3 and H4": "1 O at 1.01 Å, facing 1 O at 1.56 to 1.57 Å (O–H···O 172 to 177°)", "P": "4 O at 1.50 to 1.58 Å", "O1": "1 C at 1.39 Å and 1 P at 1.58 Å (C–O–P 124°)", "O2": "1 P at 1.50 Å", "O3 and O4": "1 H at 1.01 Å and 1 P at 1.54 to 1.55 Å", "O5 and O6": "1 N at 1.23 Å", "N": "2 O at 1.23 Å (124° apart) and 1 C at 1.46 Å"}, "lowest_mixture_of_other_formulas": [{"formula": "NH4H2PO4", "space_group": "Fdd2", "share_of_atoms": 0.6, "formation_energy_eV_per_atom": -1.296, "structure_is_from": "the Materials Project"}, {"formula": "C", "share_of_atoms": 0.25}, {"formula": "CO2", "space_group": "Pa-3", "share_of_atoms": 0.15, "formation_energy_eV_per_atom": -1.384, "structure_is_from": "the Materials Project"}], "energy_above_that_mixture_meV_per_atom": 345}, "measured": ["Measured at 100 K: a = 5.370 Å, b = 6.213 Å, c = 12.481 Å and β = 102.31° (Kuczek et al., CrystEngComm, 2006; COD 7203177). The relaxed volume is 4.5% smaller. In the measured cell, the relaxed fractional coordinates put every atom but H within 0.16 Å of its measured place, and every H within 0.32 Å. A measured place of H is often rough, above all where it was found with X-rays, which hardly see H and put it too near the atom that it is bonded to.", "Measured: volume 10.17 Å³/atom (100 K, diffraction)."], "structure": {"cell": {"a": 5.302, "b": 6.157, "c": 12.225, "beta": 103.23}, "sites": [["C", "2a", -0.0024, -0.0005, 0.3417], ["C", "2a", 0.0925, 0.8004, 0.385], ["C", "2a", 0.1045, 0.0964, 0.2602], ["C", "2a", 0.2917, 0.7052, 0.3453], ["C", "2a", 0.3018, 1, 0.2195], ["C", "2a", 0.3957, 0.8001, 0.2625], ["H", "2a", 0.0142, 0.7209, 0.4487], ["H", "2a", 0.1558, 0.5814, 0.6294], ["H", "2a", 0.18, 0.2056, 0.948], ["H", "2a", 0.2501, 0.5843, 0.9937], ["H", "2a", 0.3864, 0.0829, 0.1584], ["H", "2a", 0.4492, 0.2202, 0.7658], ["P", "2a", 0.0813, 0.8719, 0.9016], ["O", "2a", 0.0145, 0.3028, 0.2256], ["O", "2a", 0.1325, 0.3752, 0.0363], ["O", "2a", 0.1991, 0.0963, 0.8888], ["O", "2a", 0.3051, 0.7161, 0.9563], ["O", "2a", 0.3057, 0.4151, 0.4658], ["O", "2a", 0.419, 0.921, 0.6403], ["N", "2a", 0.4003, 0.5002, 0.3937]], "relaxed_in": "r²SCAN+rVV10", "before_relaxation": {"source": "a measured one from the Crystallography Open Database", "space_group": "P2_1", "cell": {"a": 5.37, "b": 6.213, "c": 12.481, "beta": 102.31}, "sites": [["C", "2a", 0.0036, 0, 0.3397], ["C", "2a", 0.0963, 0.803, 0.3839], ["C", "2a", 0.1119, 0.0932, 0.2594], ["C", "2a", 0.2938, 0.7069, 0.3455], ["C", "2a", 0.3081, 0.9953, 0.2204], ["C", "2a", 0.3997, 0.7974, 0.2638], ["H", "2a", 0.04, 0.7272, 0.4405], ["H", "2a", 0.128, 0.5732, 0.6348], ["H", "2a", 0.192, 0.1572, 0.937], ["H", "2a", 0.241, 0.5782, 0.986], ["H", "2a", 0.371, 0.0692, 0.166], ["H", "2a", 0.47, 0.2282, 0.7554], ["P", "2a", 0.0797, 0.8558, 0.9013], ["O", "2a", 0.024, 0.2986, 0.2233], ["O", "2a", 0.1247, 0.3587, 0.0337], ["O", "2a", 0.2042, 0.0762, 0.8918], ["O", "2a", 0.2951, 0.6935, 0.9476], ["O", "2a", 0.3016, 0.4198, 0.4652], ["O", "2a", 0.419, 0.9236, 0.637], ["N", "2a", 0.3996, 0.5027, 0.3949]]}}, "notes_on_the_results": {"notes": ["DFT reaches this structure both by itself and after a learned potential has taken the relaxation's first steps. No distortion of lower symmetry was looked for, except any that an order of spins or orbitals brings, so the crystal may be unstable against one.", "The strongest bonds, judged by their lengths, form separate C₆H₆PO₆N groups, and the shortest contact between those is H–O at 1.56 Å. Between atoms other than H it is O–O at 2.57 Å.", "The relaxed crystal is itself among the listed phases, and the Materials Project or the COD lists a sample in its space group.", "No moments survive from a start with parallel spins.", "The band gap is direct, at the zone-boundary point k = (0.5, 0, 0). The conduction bands are as low at the zone-boundary point k = (0.5, 0, −0.5), to within 0.01 eV. Here k is in the reciprocal axes of the conventional cell."]}, "run_times": {"relaxation_and_ground_state": ["The learned potential PET-MAD, first guess at the structure, which DFT may not use (40 atoms): 23 s on 4 vCPUs (Intel Xeon).", "r²SCAN+rVV10 single point, 2 runs (40 atoms, 24 k-points, spin-polarised): 14 s each on 16 vCPUs (AMD EPYC).", "r²SCAN+rVV10 relaxation, 4 runs (40 atoms): from 16 s (24 k-points, 6 steps) to 27 s (24 k-points, 11 steps) on 16 vCPUs (AMD EPYC), summing to 88 s.", "r²SCAN+rVV10 single point with band energies, 2 runs (40 atoms, 24 k-points): 15 s (bands at 70 k-points) and 20 s (bands at 45 k-points) on 16 vCPUs (AMD EPYC).", "Together these used 42 vCPU-minutes."]}}